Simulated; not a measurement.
{"formula": "CsCeCrO4", "space_group": "Imma", "property": "magnetic ground state among collinear orders", "method": {"name": "r²SCAN+U (U = 1 eV on Ce and 1 eV on Cr)", "program": "dft", "known_error": "On oxides and halides with a U in our tests, it told rightly whether a magnet has a net moment or is an antiferromagnet in 158 of 184, missed measured ordered moments by 0.3 μB on average, and gave an order to 10 of 11 that really have none."}, "notes": ["The moments are spins alone, and a site's is that within a sphere whose radius is about 0.4 of its atom's shortest bond.", "In our tests on oxides, the gap in r²SCAN with a U missed measured ones by 0.5 eV on average, and was about as often too wide as too narrow."], "caution": "Some of these results are doubtful; see the notes after them.", "structure": {"cell": {"a": 6.424, "b": 7.475, "c": 9.435}, "sites": [["Cs", "4e", 0, 0.25, 0.6575], ["Ce", "4a", 0, 0, 0], ["Cr", "4c", 0.25, 0.25, 0.25], ["O", "8h", 0, 0.0792, 0.2327], ["O", "8i", 0.2086, 0.25, 0.0336]], "relaxed_in": "r²SCAN+U (U = 1 eV on Ce and 1 eV on Cr)", "starting_structure": "a calculated one from the Alexandria database"}, "values": {"magnetic_order": "ferromagnetic", "kind_of_order_is_decided_in_this_method": true, "net_moment_μB_per_formula_unit": 3.0, "magnetisation_T": 0.31, "site_moments_μB": {"Ce": 0.11, "Cr": 2.5}, "list_of_orders": [{"order": "parallel spins", "energy_meV_per_magnetic_atom": 0}, {"order": "spins opposed in none of the Cr–Cr pairs at 3.21 Å and half at 6.02 Å", "energy_meV_per_magnetic_atom": 2.6}, {"order": "spins opposed in none of the Cr–Cr pairs at 3.21 Å and 3/4 at 6.02 Å", "energy_meV_per_magnetic_atom": 3.8}, {"order": "spins opposed in none of the Cr–Cr pairs at 3.21 Å and all at 6.02 Å", "energy_meV_per_magnetic_atom": 5.0}, {"order": "spins opposed in all of the Cr–Cr pairs at 3.21 Å and all at 6.02 Å", "energy_meV_per_magnetic_atom": 8.2}]}, "ground_state": {"method": "r²SCAN+U", "program": "dft", "energy_above_hull_meV_per_atom": 313}, "notes_on_the_results": {"notes": ["By their coarse meshes of k-points, the list's energies can be several meV off.", "This is the lowest state found from ten collinear starts. The list's distances and energies, per Cr, are from rougher runs with fewer k-points, on the structure relaxed from parallel spins. With the full k-points, and relaxed only where that promised a gain, the best other state lies 2.6 meV per Cr higher. The list leaves out further states, from +5.5 up."]}}